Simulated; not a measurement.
{"formula": "RhSbO4", "space_group": "Pnc2", "property": "relaxed structure and formation energy", "method": {"name": "r²SCAN", "program": "dft", "known_error": "On oxides and halides in our tests, it missed measured formation enthalpies by 0.07 eV per atom and volumes by 1% on average. Its competing phases and elements may have used any of our builds. Put on one zero, their energies agreed within 0.13 meV per atom in nine of ten, but about one magnetic run in fifty ended in another state."}, "notes": ["A learned potential took the relaxation's first steps, and DFT finished it. No distortion of lower symmetry was looked for, except any that an order of spins or orbitals brings, so the crystal may be unstable against one.", "The values with spin–orbit coupling rest on a further run, with no atom moved. All the others leave it out.", "The hull is built from a list of measured and predicted phases of these elements, in the same method. Most of those were relaxed by a learned potential and then loosely by DFT, which in a few left the potential's cell as it was.", "In our tests the cohesive energies of 22 transition metals missed by 0.4 eV per atom on average, and a compound carries its elements' errors in proportion.", "A label such as O1 counts that element's sites, in the structure's order.", "The formation energy is relative to fcc Rh, rhombohedral Sb and O₂ molecules."], "caution": "Some of these results are doubtful; see the notes after them.", "structure": {"cell": {"a": 5.131, "b": 4.571, "c": 5.627}, "sites": [["Rh", "2a", 0, 0, 0], ["Sb", "2b", 0.5, 0, 0.3068], ["O", "4c", 0.1824, 0.2358, 0.2519], ["O", "4c", 0.3333, 0.7335, 0.5382]], "relaxed_in": "r²SCAN", "before_relaxation": {"source": "a calculated one from the Alexandria database", "space_group": "Pnc2", "cell": {"a": 5.196, "b": 4.65, "c": 5.688}, "sites": [["Rh", "2a", 0, 0, 0], ["Sb", "2b", 0.5, 0, 0.3088], ["O", "4c", 0.182, 0.2393, 0.2489], ["O", "4c", 0.3305, 0.7331, 0.5407]]}}, "values": {"formation_energy_eV_per_atom": -1.284, "energy_above_hull_meV_per_atom": 20, "cohesive_energy_eV_per_atom": 4.51, "band_gap_eV": 1.03, "gap_is_direct": false, "least_direct_gap_eV": 1.24, "density_g_per_cm3": 7.26, "volume_Å3_per_atom": 11.0, "magnetic_order": "none", "formation_energy_with_spin_orbit_eV_per_atom": -1.279, "band_gap_with_spin_orbit_eV": 1.01, "least_direct_gap_with_spin_orbit_eV": 1.24, "dimensions_of_bonding": 3, "is_polar": true, "nearest_neighbours_Å": {"Sb–O": 1.98, "Rh–O": 2.01}, "neighbours": {"Rh": "6 O (2 at 2.01, 2 at 2.03 and 2 at 2.07 Å) [RhO₆ octahedron, angles 79 to 98°]", "Sb": "6 O (4 at 1.98 and 2 at 2.04 Å) [SbO₆ octahedron, angles 80 to 98°]", "O1": "1 Sb at 1.98 Å and 2 Rh at 2.01 and 2.07 Å", "O2": "2 Sb at 1.98 and 2.04 Å and 1 Rh at 2.03 Å"}, "shortest_distances_of_other_pairs_Å": {"Rh–Sb": 3.09, "Rh–Rh": 3.62, "Sb–Sb": 3.62}, "lowest_mixture_of_other_formulas": [{"formula": "Rh2SbO6", "space_group": "P4_2/mnm", "share_of_atoms": 0.75, "formation_energy_eV_per_atom": -1.182, "structure_is_from": "Alexandria"}, {"formula": "SbO2", "space_group": "C2/c", "share_of_atoms": 0.25, "formation_energy_eV_per_atom": -1.499, "structure_is_from": "the Materials Project"}], "energy_above_that_mixture_meV_per_atom": -23}, "notes_on_the_results": {"notes": ["Through its 6 O, Rh shares edges with 2 Sb, and corners with 4 Rh (Rh–O–Rh 125°) and 4 Sb. Through its 6 O, Sb shares edges with 2 Rh, and corners with 4 Rh and 4 Sb (Sb–O–Sb 129°).", "The crystal lies 20 meV per atom above another structure of this formula, one from the Materials Project in space group I4_1md. That structure has a formation energy of −1.304 eV per atom and 11.2 Å³ per atom, and is listed with 12 atoms in its primitive cell. On its own mesh of k-points, that structure's gap is 0.8 eV in r²SCAN (a full calculation, which looks between those k-points, may find it up to 1 eV narrower, or closed).", "No moments survive from a start with parallel spins.", "The band gap is indirect, from a point near k = (0.23, 0, 0) to a point near k = (0.47, 0.48, 0.47). The least direct gap lies at Γ. Here k is in the reciprocal axes of the conventional cell.", "In our tests on compounds of Rh, Ir, Pd, Pt or Au with oxygen or a halogen, so narrow a gap in r²SCAN was typically 45 to 65% narrower than HSE06's, which may itself be too wide."]}, "run_times": {"relaxation_and_ground_state": ["The learned potential PET-MAD, first guess at the structure, which DFT may not use (12 atoms): 11 s on 4 vCPUs (AMD EPYC).", "r²SCAN single point, 3 runs (12 atoms): from 7 s (48 k-points) to 17 s (300 k-points) on 4 vCPUs (AMD EPYC), summing to 35 s.", "r²SCAN relaxation (12 atoms, 72 k-points, 5 steps): 13 s on 4 vCPUs (AMD EPYC).", "r²SCAN single point with band energies, 3 runs (12 atoms, 72 k-points): from 9 s (bands at 25 k-points) to 21 s (bands at 116 k-points) on 4 vCPUs (AMD EPYC), summing to 40 s.", "r²SCAN+SOC single point with band energies (12 atoms, 48 k-points, bands at 14 k-points): 10 s on 16 vCPUs (AMD EPYC).", "Together these used 9.3 vCPU-minutes."]}}